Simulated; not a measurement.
{"formula": "Pt3Pb2Se2", "space_group": "Cmcm", "property": "orbital make-up of the electronic states", "method": {"name": "r²SCAN, with Löwdin's projections of the states", "program": "our DFT code", "known_error": "In our tests on 61 crystals, our DFT code and VASP agreed within 0.05 eV on a centre and 1 point on a share nine times in ten, but another choice of orbitals often changes a share by 10 to 60% of itself, and typically moves a centre by 0.1 eV, or by 0.3 for an early metal's d and 0.7 for a metal's p."}, "notes": ["Our DFT code projects the states on free atoms' orbitals, made orthogonal by Löwdin's method, and our own script averages over energy, so counts and shares are approximate.", "A shell's centre is the mean energy of the middle 80% of its filled states, over all its element's atoms, and its marks are the means around their 10% and 90% points. Its count includes its share of the bonds, so a formally empty shell has one too.", "Energies are from the Fermi level, and states are counted down to −12 eV, or −17 for Pb 6s, Pb 6p and Se 4p. A shell may have gaps between its marks, so its centre is a mean and needn't be a level. Weight in a distant band can pull a mark far out, and the centre too.", "Densities of states are of both spins, and are converged to about 5%, except beside narrow peaks and in dips. Those at the Fermi level are averaged over about 0.1 eV, so beside a steep edge they take in its tail.", "The rest of the states lies in shells that aren't named, such as most elements' outer s, or in no orbital, as between the atoms. Most metals' empty p shells aren't projected on, so their neighbours' counts and shares take in part of that weight.", "These states are calculated without spin–orbit coupling, which would split Pb 6p, Pt 5d and Se 4p."], "values": {"filled_shells": {"Pt 5d": {"electrons_per_atom": 8.9, "centre_eV": -3.15, "lower_mark_eV": -5.4, "upper_mark_eV": -1.5}, "Pb 6s": {"electrons_per_atom": 1.9, "centre_eV": -8.27, "lower_mark_eV": -9.6, "upper_mark_eV": -1.9}, "Pb 6p": {"electrons_per_atom": 2.0, "centre_eV": -3.47, "lower_mark_eV": -6.8, "upper_mark_eV": -0.8}, "Se 4p": {"electrons_per_atom": 4.3, "centre_eV": -3.98, "lower_mark_eV": -6.4, "upper_mark_eV": -1.1}}, "states_at_the_fermi_level_per_eV_per_atom": 0.2, "mean_states_per_eV_per_atom_in_ranges_from_the_fermi_level": {"−1.5 to 0 eV": 0.53, "−0.3 to 0 eV": 0.22, "0 to 0.3 eV": 0.17, "0 to 1.5 eV": 0.29}, "shares_at_the_fermi_level_percent": {"Pb 6p": 37, "Pt 5d": 35, "Se 4p": 12, "Pb 6s": 7, "the rest": 9}, "states_at_the_fermi_level_per_eV_per_atom_of_its_element": {"Pt 5d": 0.16, "Pb 6s": 0.048, "Pb 6p": 0.26, "Se 4p": 0.087}}, "structure": {"cell": {"a": 9.115, "b": 12.601, "c": 5.624}, "sites": [["Pt", "4c", 0, 0.1624, 0.25], ["Pt", "8e", 0.2753, 0, 0], ["Pb", "4c", 0, 0.3825, 0.25], ["Pb", "4c", 0, 0.8924, 0.25], ["Se", "8g", 0.2332, 0.6586, 0.25]], "relaxed_in": "r²SCAN", "starting_structure": "a calculated one from the Open Quantum Materials Database"}, "ground_state": {"method": "r²SCAN", "program": "our DFT code", "energy_above_hull_meV_per_atom": 0, "magnetic_order": "none"}, "notes_on_the_results": {"notes": ["Within 1.5 eV of the Fermi level the density of states, per eV and atom and averaged over about 0.1 eV, is highest (1.02) at −1.45 eV. Within 1.5 eV of the Fermi level it is lowest (0.17) at +0.35 eV."]}, "run_times": {"this_property": ["Our DFT code, r²SCAN single point with density of states (14 atoms, 175 k-points, 972-point k-mesh for the density of states): 45 s on 16 vCPUs (AMD EPYC)."]}}